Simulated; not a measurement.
{"formula": "Ti4NbB6", "space_group": "Cmmm", "property": "Bader charges", "method": {"name": "r²SCAN, with Bader's analysis of the density", "program": "our DFT code", "known_error": "In our tests on over 100 crystals, our DFT code's and VASP's mean charges of an element differed by 0.01 e in the median, and by about 0.3 e at most, in perchlorates, where our DFT code's match a calculation with all the electrons."}, "notes": ["Sites are numbered by element in the order of the structure's list, and are given only where an element's atoms differ by 0.05 e or more.", "A Bader charge is not an oxidation state: in a salt it's usually smaller, and in an alloy it also counts how the atoms share the space.", "Our own script averages the atoms' charges, and gives any maximum of the density on a bond between two like atoms of a non-metal or metalloid to those atoms.", "Electrons between the atoms, as in an electride, count as an atom's unless the density has a maximum there."], "structure": {"cell": {"a": 3.054, "b": 22.302, "c": 3.285}, "sites": [["Ti", "4i", 0, 0.3846, 0], ["Ti", "4j", 0, 0.195, 0.5], ["Nb", "2a", 0, 0, 0], ["B", "4i", 0, 0.2719, 0], ["B", "4j", 0, 0.0834, 0.5], ["B", "4j", 0, 0.4589, 0.5]], "relaxed_in": "r²SCAN", "starting_structure": "a calculated one from the Open Quantum Materials Database"}, "values": {"mean_charges_e": {"Ti": 1.31, "Nb": 1.45, "B": -1.12}, "charges_of_unlike_sites_e": {"B1": -1.32, "B2": -1.17, "B3": -0.87}, "mean_basin_volumes_Å3": {"Ti": 9.8, "Nb": 11.3, "B": 10.3}}, "ground_state": {"method": "r²SCAN", "program": "our DFT code", "energy_above_hull_meV_per_atom": 32, "magnetic_order": "none"}, "run_times": {"this_property": ["Our DFT code, r²SCAN single point with Bader charges (11 atoms, 960 k-points): 17 s on 16 vCPUs (Intel Xeon)."]}}